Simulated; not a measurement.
{"formula": "LaRh2As2", "space_group": "P4/nmm", "property": "relaxed structure and formation energy", "method": {"name": "r²SCAN", "program": "dft", "known_error": "On compounds other than oxides and halides in our tests, it missed measured formation enthalpies by 0.06 eV per atom and volumes by 1.6% on average. Its competing phases and elements may have used one too. Put on one zero, their energies agreed within 0.13 meV per atom in nine of ten, but about one magnetic run in fifty ended in another state."}, "notes": ["A learned potential took the relaxation's first steps, and DFT finished it. No distortion of lower symmetry was looked for, except any that an order of spins or orbitals brings, so the crystal may be unstable against one.", "The hull is built from a list of measured and predicted phases of these elements, in the same method. Most of those were relaxed by a learned potential and then loosely by DFT, which in a few left the potential's cell as it was.", "In our tests the cohesive energies of 22 transition metals missed by 0.4 eV per atom on average, and a compound carries its elements' errors in proportion.", "The states at the Fermi level are averaged over about 0.1 eV.", "A label such as Rh1 counts that element's sites, in the structure's order.", "The formation energy is relative to double hcp La, fcc Rh and black As (not its usual form).", "The relaxed crystal is itself among the listed phases, one from the Materials Project.", "The calculation leaves out spin–orbit coupling, which is strong on Rh, and can change or remove the moments, and with them the order and any gap."], "caution": "Some of these results are doubtful; see the notes after them.", "values": {"formation_energy_eV_per_atom": -1.067, "energy_above_hull_meV_per_atom": 0, "cohesive_energy_eV_per_atom": 5.18, "band_gap_eV": 0.0, "states_at_fermi_level_per_eV_per_atom": 0.52, "unenhanced_sommerfeld_coefficient_mJ_per_K2_per_mol_of_atoms": 1.23, "density_g_per_cm3": 8.81, "volume_Å3_per_atom": 18.64, "magnetic_order": "antiferromagnetic", "kind_of_order_is_decided_in_this_method": false, "net_moment_μB_per_formula_unit": 0.0, "dimensions_of_bonding": 3, "is_polar": false, "nearest_neighbours_Å": {"Rh–As": 2.45, "La–As": 3.25}, "neighbours": {"La": "8 As (4 at 3.25 and 4 at 3.30 Å) and 9 Rh (8 at 3.33 and 1 at 3.55 Å) [1 more As at 3.84 Å]", "Rh1": "4 As at 2.54 Å, 4 Rh at 3.07 Å and 4 La at 3.33 Å [RhAs₄ tetrahedron, angles 106 to 118°]", "Rh2": "5 As (4 at 2.45 and 1 at 2.47 Å) and 5 La (4 at 3.33 and 1 at 3.55 Å) [distorted RhAs₅ square pyramid]", "As1": "4 Rh at 2.45 Å and 4 La at 3.25 Å", "As2": "5 Rh (1 at 2.47 and 4 at 2.54 Å) and 4 La at 3.30 Å"}, "lowest_mixture_of_other_formulas": [{"formula": "LaRh5As3", "space_group": "Pnma", "share_of_atoms": 0.675, "formation_energy_eV_per_atom": -0.822, "structure_is_by_analogy": true}, {"formula": "LaAs", "space_group": "Fm-3m", "share_of_atoms": 0.25, "formation_energy_eV_per_atom": -1.838, "structure_is_from": "the Materials Project"}, {"formula": "RhAs2", "space_group": "P2_1/c", "share_of_atoms": 0.075, "formation_energy_eV_per_atom": -0.568, "structure_is_from": "the Materials Project"}], "energy_above_that_mixture_meV_per_atom": -10}, "measured": ["Measured: band gap 0 eV (tetragonal CaBe2Ge2-type, metallic, no gap)."], "structure": {"origin_choice": 2, "cell": {"a": 4.348, "c": 9.859}, "sites": [["La", "2c", 0.25, 0.25, 0.2553], ["Rh", "2a", 0.75, 0.25, 0], ["Rh", "2c", 0.25, 0.25, 0.6156], ["As", "2b", 0.75, 0.25, 0.5], ["As", "2c", 0.25, 0.25, 0.8662]], "relaxed_in": "r²SCAN", "before_relaxation": {"source": "a calculated one from the Materials Project", "space_group": "P4/nmm", "origin_choice": 2, "cell": {"a": 4.347, "c": 9.869}, "sites": [["La", "2c", 0.25, 0.25, 0.2543], ["Rh", "2a", 0.75, 0.25, 0], ["Rh", "2c", 0.25, 0.25, 0.6161], ["As", "2b", 0.75, 0.25, 0.5], ["As", "2c", 0.25, 0.25, 0.8657]]}}, "notes_on_the_results": {"notes": ["Through its 8 As, La shares faces with 4 La and 5 Rh, edges with 4 La and 4 Rh, and corners with 4 La and 12 Rh. Through its 4 As, Rh1 shares edges with 4 La and 4 Rh, and corners with 8 La and 8 Rh (Rh–As–Rh 118 to 121°). Through its 5 As, Rh2 shares faces with 5 La, edges with 4 Rh, and corners with 4 La and 8 Rh (Rh–As–Rh 121 to 125°).", "Learned potentials relaxed some other structures of this formula and put them higher, and DFT didn't calculate them. The nearest is in space group I4/mmm, and is estimated to lie about 75 meV per atom higher.", "The magnetic order is undecided, since the lowest states are too close to rank with confidence. DFT often gives a metal weak moments that the real one lacks, so this one's may not be real."]}, "run_times": {"relaxation_and_ground_state": ["r²SCAN single point, 4 runs (10 atoms): from 7 s (256 k-points, light settings) to 16 s (256 k-points, spin-polarised, light settings) on 4 vCPUs (AMD EPYC), summing to 48 s.", "r²SCAN single point, 6 runs (spin-polarised): from 13 s (10 atoms, 486 k-points) to 30 s (20 atoms, 256 k-points) on 16 vCPUs (AMD EPYC), summing to 2.1 min.", "r²SCAN relaxation, 4 runs (spin-polarised): from 12 s (10 atoms, 196 k-points, 5 steps) to 99 s (20 atoms, 256 k-points, 6 steps) on 16 vCPUs (AMD EPYC), summing to 3.2 min.", "r²SCAN single point, 3 runs (20 atoms, 128 k-points, spin-polarised, light settings): 42 to 59 s each on 16 vCPUs (AMD EPYC), summing to 2.4 min.", "r²SCAN single point with band energies (20 atoms, 256 k-points, bands at 77 k-points, spin-polarised): 42 s on 16 vCPUs (AMD EPYC).", "Together these used 2.3 vCPU-hours."]}}